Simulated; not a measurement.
{"formula": "Ba8Al10O5(BO3)12", "space_group": "P-1", "property": "elastic stiffness", "method": {"name": "r²SCAN, from the stresses under strains of about 1% with the atoms relaxed, at 0 K", "program": "dft", "known_error": "In our tests of r²SCAN on semiconductors and insulators without moments, the bulk modulus was typically 6% from the measured one (167 crystals), and the shear modulus 4%, mostly too high (57)."}, "notes": ["The constants are the independent ones, in Voigt's notation, with x along a and y in the plane of a and b.", "The first three moduli are a polycrystal's, as Hill's means of Reuss's and Voigt's bounds, and they give the sound speeds and the Debye temperature. The hydrostatic bulk modulus is a single crystal's, in the limit of zero pressure. The minimum conductivity is Cahill's estimate of what vibrations alone would carry in the same solid fully disordered, at high temperature, and isn't the crystal's.", "An elastically stable crystal can still have unstable vibrations.", "The remaining notes are on the crystal's structure and ground state.", "The gap in r²SCAN is typically 20 to 30% too narrow, by our tests."], "structure": {"cell": {"a": 9.255, "b": 9.823, "c": 11.109, "alpha": 76.17, "beta": 73.37, "gamma": 78.04}, "sites": [["Ba", "2i", 0.2764, 0.448, 0.8558], ["Ba", "2i", 0.2891, 0.5565, 0.443], ["Ba", "2i", 0.2897, 0.072, 0.4465], ["Ba", "2i", 0.3041, 0.9251, 0.8476], ["Al", "2i", 0.0481, 0.1605, 0.0073], ["Al", "2i", 0.0797, 0.292, 0.7068], ["Al", "2i", 0.0839, 0.7888, 0.7035], ["Al", "2i", 0.3696, 0.863, 0.2045], ["Al", "2i", 0.3973, 0.3659, 0.1866], ["B", "2i", 0.0605, 0.9243, 0.3369], ["B", "2i", 0.0685, 0.426, 0.3344], ["B", "2i", 0.3195, 0.151, 0.0915], ["B", "2i", 0.3823, 0.6585, 0.0601], ["B", "2i", 0.401, 0.2154, 0.6562], ["B", "2i", 0.4035, 0.7153, 0.645], ["O", "1a", 0, 0, 0], ["O", "2i", 0.0344, 0.562, 0.3595], ["O", "2i", 0.0372, 0.0622, 0.3529], ["O", "2i", 0.053, 0.6355, 0.6663], ["O", "2i", 0.0594, 0.1353, 0.6659], ["O", "2i", 0.0593, 0.2857, 0.8665], ["O", "2i", 0.0746, 0.7686, 0.8643], ["O", "2i", 0.2041, 0.8472, 0.3304], ["O", "2i", 0.214, 0.3568, 0.3209], ["O", "2i", 0.2408, 0.1173, 0.0185], ["O", "2i", 0.2741, 0.3138, 0.6346], ["O", "2i", 0.2756, 0.8153, 0.6274], ["O", "2i", 0.3243, 0.2898, 0.0887], ["O", "2i", 0.3624, 0.7981, 0.0747], ["O", "2i", 0.3814, 0.554, 0.1672], ["O", "2i", 0.3953, 0.0429, 0.1674], ["O", "2i", 0.4039, 0.6351, 0.939], ["O", "2i", 0.4217, 0.5838, 0.6215], ["O", "2i", 0.4371, 0.0916, 0.6162], ["O", "2i", 0.4831, 0.2482, 0.7308], ["O", "2i", 0.4957, 0.2475, 0.3013]], "relaxed_in": "r²SCAN", "starting_structure": "a calculated one from the Materials Project"}, "values": {"bulk_modulus_GPa": 73.5, "shear_modulus_GPa": 37.2, "young_modulus_GPa": 95.4, "poisson_ratio": 0.28, "elastically_stable": true, "elastic_constants_GPa": {"C11": 150, "C12": 46.5, "C13": 45.1, "C22": 131, "C23": 49.3, "C33": 110, "C44": 30.8, "C55": 29.2, "C66": 53.9, "C14": 4.6, "C15": 11.0, "C16": -6.9, "C24": 3.2, "C25": 5.3, "C26": 11.8, "C34": -6.2, "C35": 4.6, "C36": 0.9, "C45": 0.2, "C46": 5.1, "C56": 8.3}, "density_g_per_cm3": 3.85, "hydrostatic_bulk_modulus_GPa": 72.3, "bulk_modulus_bounds_GPa": [72.3, 74.8], "shear_modulus_bounds_GPa": [34.8, 39.5], "universal_anisotropy_index": 0.69, "bulk_over_shear_modulus": 1.98, "young_moduli_along_x_y_z_GPa": [118, 101, 83.3], "linear_compressibilities_along_x_y_z_per_TPa": [3.85, 4.21, 5.79], "longitudinal_sound_speed_km_per_s": 5.65, "transverse_sound_speed_km_per_s": 3.11, "mean_sound_speed_km_per_s": 3.46, "debye_temperature_K": 437, "minimum_lattice_thermal_conductivity_W_per_m_K": 1.2}, "ground_state": {"method": "r²SCAN", "program": "dft", "energy_above_hull_meV_per_atom": 0, "magnetic_order": "none"}, "run_times": {"this_property": ["r²SCAN relaxation in a fixed cell for the elastic constants, 13 runs (71 atoms, 36 k-points): from 50 s (3 steps) to 2.0 min (6 steps) on 16 vCPUs (AMD EPYC), summing to 18 min."]}}